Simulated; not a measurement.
{"formula": "La2Co2SnSi", "space_group": "P4mm", "property": "magnetocrystalline anisotropy and orbital moments", "method": {"name": "r²SCAN with spin–orbit coupling, in the projected form, by second variation, summed by tetrahedra, without the spins' canting", "program": "dft", "known_error": "On 20 ferromagnetic metals in our tests, given their measured structures and orders, it had the measured easy direction for 16 and the anisotropy constant within a factor of two for 10, but another order can reverse its sign. r²SCAN has no unique form for spins that can tilt. On 60 random magnets with small cells, in the DFT code but with smearing, older PAW data and coarser k-meshes, the spin–orbit part in its multicollinear form, which we trust less, differed from the projected form's by a median of 21%, and had the other sign for 6."}, "notes": ["The anisotropy field is 2K/M, the magnetic hardness is √(K/μ₀M²), and the bound on the energy product is for a coercivity as large as that field.", "The anisotropy is for 0 K, and includes the dipolar energy. We haven't tested the orbital moments against measurements.", "An element's sites are numbered as they come in the structure.", "The remaining notes are on the crystal's structure and ground state.", "r²SCAN puts the magnetic metals Cr, Fe and Co too low in energy beside many of their compounds, so one that has been made can seem unstable, most of all where that element is among its competing phases.", "r²SCAN can give a metal moments that are too large, or that the real one lacks, and can choose the wrong order."], "caution": "The crystal's structure or ground state is in some doubt; see the notes after the results.", "values": {"anisotropy_constant_MJ_per_m3": 0.62, "anisotropy_energy_meV_per_magnetic_atom": 0.26, "easy_axis": "c", "direction_is_clear_of_the_k_point_error": true, "anisotropy_field_T": 6.1, "magnetic_hardness_parameter": 3.47, "bound_on_the_energy_product_kJ_per_m3": 13, "spin_magnetisation_T": 0.26, "orbital_moments_μB": {"spins along c": {"La1": -0.022, "Co": 0.068, "Si": -0.002}, "spins along a": {"La1": -0.006, "Co": 0.076, "Si": 0.002}}}, "structure": {"cell": {"a": 4.429, "c": 6.869}, "sites": [["La", "1a", 0, 0, 0], ["La", "1b", 0.5, 0.5, 0.3932], ["Co", "2c", 0.5, 0, 0.7202], ["Sn", "1a", 0, 0, 0.5084], ["Si", "1b", 0.5, 0.5, 0.8668]], "relaxed_in": "r²SCAN", "starting_structure": "a calculated one from the Open Quantum Materials Database"}, "ground_state": {"method": "r²SCAN", "program": "dft", "energy_above_hull_meV_per_atom": 133, "magnetic_order": "ferromagnetic", "kind_of_order_is_decided_in_this_method": false}, "notes_on_the_results": {"notes": ["Spin–orbit coupling is added to the collinear state by second variation. In r²SCAN the spin moments within atomic spheres are La1 −0.05, Co 1.50 μB.", "The easy axis is c. Spins at right angles to it, along a, cost 0.262 meV per magnetic atom more, so K = 0.62 MJ/m³, to within about 0.14 from the k-points and how they are summed.", "In meV per magnetic atom, the energy along a less that along c is made of +0.160 from spin–orbit coupling in second variation with smearing, +0.115 from removing the smearing and −0.013 from the dipolar fields between the atoms (without a sample's shape). Half the change in each element's spin–orbit energy is La +0.236, Co −0.051, Sn −0.036, Si +0.002. That splits what two elements cause together equally between them, and would add up to the first part if second order were exact. The shares leave out what removing the smearing adds, so they are at best a rough guide to which element causes the anisotropy.", "Orbital moments are means over a site's atoms, projected on orthogonalised (Löwdin) atomic orbitals, in second variation, and positive where parallel to the atom's spin.", "The dipolar part is summed over the spin density of the run without spin–orbit coupling. It leaves out each atom's field on itself, taking an atom to be all the points that lie nearest to it. With touching spheres as the atoms, it would be −0.012 meV per magnetic atom, in place of −0.013.", "In its projected form, r²SCAN sees the spin density only along the direction that is being tested, so a tilt of the spins away from that direction has no exchange field. Symmetry lets the spins cant when they lie along some of these directions. The projected form leaves out the energy of that canting, which can exceed the whole anisotropy, and reverse its sign.", "The finest k-mesh has 11,664 points. The directions' energies are summed on it by tetrahedra, which have no smearing but converge more slowly with the k-mesh. The density, the spin and orbital moments and the elements' shares have a Gaussian smearing of 0.1 eV. The PAW data and the cutoff, of 561 eV, are the defaults of the DFT code.", "The remaining notes are on the crystal's structure and ground state.", "The magnetic order is undecided, since the lowest states are too close to rank with confidence."]}, "run_times": {"this_property": ["r²SCAN single point (6 atoms, 432 k-points, spin-polarised): 48 s on 4 vCPUs (Intel Xeon).", "NumPy and SciPy, dipolar sum over the spin density: 5 s on 4 vCPUs (Intel Xeon).", "r²SCAN single point with force-theorem magnetic anisotropy, continued from the converged state, 2 runs (6 atoms, 432 k-points, spin-polarised): 4.5 min (3,456-point k-mesh for the non-self-consistent bands) and 9.6 min (11,664-point k-mesh for the non-self-consistent bands) on 4 vCPUs (Intel Xeon).", "Together these used 60 vCPU-minutes."]}}